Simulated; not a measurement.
{"formula": "PdAsS", "space_group": "P2_13", "property": "Bader charges", "method": {"name": "r²SCAN, with Bader's analysis of the density", "program": "our DFT code", "known_error": "In our tests on over 100 crystals, our DFT code's and VASP's mean charges of an element differed by 0.01 e in the median, and by about 0.3 e at most, in perchlorates, where our DFT code's match a calculation with all the electrons."}, "notes": ["A Bader charge is not an oxidation state: in a salt it's usually smaller, and in an alloy it also counts how the atoms share the space.", "Our own script averages the atoms' charges, and gives any maximum of the density on a bond between two like atoms of a non-metal or metalloid to those atoms.", "Electrons between the atoms, as in an electride, count as an atom's unless the density has a maximum there."], "structure": {"cell": {"a": 5.992}, "sites": [["Pd", "4a", 0.2491, 0.2491, 0.2491], ["As", "4a", 0.6381, 0.6381, 0.6381], ["S", "4a", 0.8563, 0.8563, 0.8563]], "relaxed_in": "r²SCAN", "starting_structure": "a measured one from the Crystallography Open Database"}, "values": {"mean_charges_e": {"Pd": 0.15, "As": 0.43, "S": -0.58}, "mean_basin_volumes_Å3": {"Pd": 16.5, "As": 17.8, "S": 19.5}}, "ground_state": {"method": "r²SCAN", "program": "our DFT code", "energy_above_hull_meV_per_atom": 0, "magnetic_order": "none"}, "run_times": {"this_property": ["Our DFT code, r²SCAN single point with Bader charges (12 atoms, 432 k-points): 65 s on 4 vCPUs (Intel Xeon)."]}}